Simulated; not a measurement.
{"formula": "HfNi2P2", "space_group": "P-3m1", "property": "magnetic moments under pressure", "method": {"name": "r²SCAN, from cells of slightly less and more volume with the shape and atoms relaxed, at 0 K", "program": "dft", "known_error": "In our tests of r²SCAN on three strongly magnetic metals, the net moment's fall with pressure was within 12% of the measured one in two of them, but three times too small in YFe₂, and in 29 crystals whose d ln m/d ln V was 1 or more, another meta-GGA found no magnetic order in half, and typically differed by a factor of two in the rest."}, "notes": ["The values leave out spin–orbit coupling."], "caution": "The crystal's structure or ground state is in some doubt; see the notes after the results.", "structure": {"cell": {"a": 3.69, "c": 5.977}, "sites": [["Hf", "1a", 0, 0, 0], ["Ni", "2d", "1/3", "2/3", 0.3616], ["P", "2d", "1/3", "2/3", 0.7371]], "relaxed_in": "r²SCAN", "starting_structure": "a calculated one from the Alexandria database"}, "values": {"log_moment_slope_with_log_volume": 2.58, "hydrostatic_bulk_modulus_GPa": 174}, "ground_state": {"method": "r²SCAN", "program": "dft", "energy_above_hull_meV_per_atom": 10, "magnetic_order": "antiferromagnetic", "kind_of_order_is_decided_in_this_method": false}, "notes_on_the_results": {"notes": ["With 2% less and more volume (steps of 0.02 in ln V), and the shape and atoms relaxed, in the same magnetic order, the pressure changes by +3.62 and −3.32 GPa, which is a bulk modulus of 174 GPa. Each 1% of volume changes a by 0.35% and c by 0.30%.", "The integral of the spin density's size, which is 0.15 μB per atom, changes by −5.33% when squeezed and by +4.98% when stretched, so d ln m/d ln V is 2.58.", "The remaining notes are on the crystal's structure and ground state.", "The magnetic order is undecided, since the lowest states are too close to rank with confidence. Only some starts reach its moments, and DFT often gives such a metal moments that the real one lacks, so this one's may not be real."]}, "run_times": {"this_property": ["r²SCAN relaxation in a fixed cell, 7 runs (10 atoms, 960 k-points, spin-polarised): from 24 s (2 steps) to 42 s (3 steps) on 16 vCPUs (AMD EPYC), summing to 4.1 min."]}}